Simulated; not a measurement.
{"series": "On amorphous AlOF, one Al atom takes one Me₂amd after another", "what_changes": "their number", "about": "These values are gathered from the members' own records, and the series may have further members that aren't given here. A pair of members is compared in the methods that have both. The methods disagree on it if two put it in opposite orders, each by more than any stated margin, and it's otherwise too close to tell if one is within that margin. Signs are counted likewise. A percentage is null where the mean size is within the margin. Agreement between methods doesn't show that they're right.", "quantities": [{"quantity": "the energy to take up the last ligand from its acid, in eV", "methods_and_checks": ["A model of a step in thermal atomic layer etching. Materials and reagents are varied systematically, so this pair needn't be a known or workable etch. Each value is the energy of its equation's right side less the left, so a large positive one is a very unfavourable step. What isn't in square brackets is a gas. Each gas is the one written molecule, though some would condense or form dimers, as those of Al and Ga do strongly. Plane-wave PAW DFT, with no zero-point terms. Learned potentials proposed the structures, r²SCAN+rVV10 converged them, and any other method is a single point on those. RPBE has no dispersion term, so can put a state that dispersion binds, as it does a large adsorbed molecule, far too high. This sort missed our check against the temperatures at which chlorosilanes and TiCl₄ begin to etch fluoride powders, which tests only an order. Over 17 cases, the energy of an atom's whole removal from one flat face in r²SCAN+rVV10 put 28 of 38 like pairs (74%) in the measured order, where the mark was 75% and chance gives 50%. Those cases rest on seven slabs, and no other ligand or sort of surface was tested. With two or more ligands on the atom, one search alone can miss a far lower form. "], "members": [{"member": "1", "note": "[surface] + H(Me₂amd) → [Al with 1 Me₂amd] + HF. It starts from a rebuilt surface, 0.21 eV below the prepared one in r²SCAN+rVV10, in which the Al atom has 4 F and 2 O as neighbours. An O and an F have also traded sites about 5 Å from that atom, which gives 0.05 eV of that gain. With 1 Me₂amd, 1 of the surface's own O has changed site. That state's energy includes this, on which the methods can differ much. Me₂amd is N,N'-dimethylacetamidinate. Its own record lists a doubt.", "r²SCAN+rVV10": -0.49, "HSE06-D3(BJ)": -0.63, "rev-vdW-DF2": -0.54, "RPBE": 0.18, "ωB97M-V": -0.59}, {"member": "2", "note": "[Al with 1 Me₂amd] + H(Me₂amd) → [Al with 2 Me₂amd] + HF. It starts from a rebuilt surface, 0.21 eV below the prepared one in r²SCAN+rVV10, in which the Al atom has 4 F and 2 O as neighbours. An O and an F have also traded sites about 5 Å from that atom, which gives 0.05 eV of that gain. With 1 Me₂amd, 1 of the surface's own O has changed site. That state's energy includes this, on which the methods can differ much. With 2 Me₂amd, 1 of the surface's own O has changed site. That state's energy includes this, on which the methods can differ much. Me₂amd is N,N'-dimethylacetamidinate. Its own record lists a doubt.", "r²SCAN+rVV10": 1.32, "HSE06-D3(BJ)": 1.35, "rev-vdW-DF2": 1.42, "RPBE": 2.89, "ωB97M-V": 1.17}, {"member": "3", "note": "[Al with 2 Me₂amd] + H(Me₂amd) → [Al with 3 Me₂amd] + HF. It starts from a rebuilt surface, 0.21 eV below the prepared one in r²SCAN+rVV10, in which the Al atom has 4 F and 2 O as neighbours. An O and an F have also traded sites about 5 Å from that atom, which gives 0.05 eV of that gain. With 2 Me₂amd, 1 of the surface's own O has changed site. That state's energy includes this, on which the methods can differ much. With 3 Me₂amd, 1 of the surface's own O has changed site. That state's energy includes this, on which the methods can differ much. With 3 Me₂amd, the Al atom has moved 5.3 Å from its place in the rebuilt surface, and is already partly removed. Me₂amd is N,N'-dimethylacetamidinate. By a learned potential, the surface with 3 Me₂amd on its Al atom and 3 F fewer is metastable by about 1.3 eV. Its own record lists a doubt.", "r²SCAN+rVV10": 1.67, "HSE06-D3(BJ)": 1.5, "rev-vdW-DF2": 1.52, "RPBE": 1.43, "ωB97M-V": 1.7}], "agreement": {"margin": 0.03, "all methods but RPBE": {"on_each_member's_sign": {"agree": 3, "disagree": 0}, "on_each_pair's_order": {"agree": 3, "disagree": 0}}, "all methods": {"on_each_member's_sign": {"agree": 2, "disagree": 1}, "on_each_pair's_order": {"agree": 2, "disagree": 1}}, "HSE06-D3(BJ) against r²SCAN+rVV10": {"on_each_member's_sign": {"agree": 3, "disagree": 0}, "on_each_pair's_order": {"agree": 3, "disagree": 0}, "mean_difference": -0.0933, "mean_absolute_difference_as_percent_of_the_mean_size": 9.8, "mean_absolute_difference_in_changes_between_members_as_percent_of_their_mean_size": 9.3}, "rev-vdW-DF2 against r²SCAN+rVV10": {"on_each_member's_sign": {"agree": 3, "disagree": 0}, "on_each_pair's_order": {"agree": 3, "disagree": 0}, "mean_difference": -0.0333, "mean_absolute_difference_as_percent_of_the_mean_size": 8.6, "mean_absolute_difference_in_changes_between_members_as_percent_of_their_mean_size": 11.6}, "ωB97M-V against r²SCAN+rVV10": {"on_each_member's_sign": {"agree": 3, "disagree": 0}, "on_each_pair's_order": {"agree": 3, "disagree": 0}, "mean_difference": -0.0733, "mean_absolute_difference_as_percent_of_the_mean_size": 8.0, "mean_absolute_difference_in_changes_between_members_as_percent_of_their_mean_size": 8.3}, "RPBE against r²SCAN+rVV10": {"on_each_member's_sign": {"agree": 2, "disagree": 1}, "on_each_pair's_order": {"agree": 2, "disagree": 1}, "mean_difference": 0.667, "mean_absolute_difference_as_percent_of_the_mean_size": 71.3, "mean_absolute_difference_in_changes_between_members_as_percent_of_their_mean_size": 83.8}}}, {"quantity": "the energy for the atom to leave with its ligands, in eV", "methods_and_checks": ["A model of a step in thermal atomic layer etching. Materials and reagents are varied systematically, so this pair needn't be a known or workable etch. Each value is the energy of its equation's right side less the left, so a large positive one is a very unfavourable step. What isn't in square brackets is a gas. Each gas is the one written molecule, though some would condense or form dimers, as those of Al and Ga do strongly. Plane-wave PAW DFT, with no zero-point terms. Learned potentials proposed the structures, r²SCAN+rVV10 converged them, and any other method is a single point on those. RPBE has no dispersion term, so can put a state that dispersion binds, as it does a large adsorbed molecule, far too high. This sort missed our check against the temperatures at which chlorosilanes and TiCl₄ begin to etch fluoride powders, which tests only an order. Over 17 cases, the energy of an atom's whole removal from one flat face in r²SCAN+rVV10 put 28 of 38 like pairs (74%) in the measured order, where the mark was 75% and chance gives 50%. Those cases rest on seven slabs, and no other ligand or sort of surface was tested. With two or more ligands on the atom, one search alone can miss a far lower form. "], "members": [{"member": "1", "note": "[Al with 1 Me₂amd] → [vacancy] + AlF₂(Me₂amd). It starts from a rebuilt surface, 0.21 eV below the prepared one in r²SCAN+rVV10, in which the Al atom has 4 F and 2 O as neighbours. An O and an F have also traded sites about 5 Å from that atom, which gives 0.05 eV of that gain. With 1 Me₂amd, 1 of the surface's own O has changed site. That state's energy includes this, on which the methods can differ much. Around the vacancy, 1 of the surface's own O has changed site. That state's energy includes this, on which the methods can differ much. In r²SCAN+rVV10 the vacancy can heal by 0.8 eV. Its own record lists a doubt.", "r²SCAN+rVV10": 5.65, "HSE06-D3(BJ)": 5.39, "rev-vdW-DF2": 4.77, "RPBE": 2.36, "ωB97M-V": 5.6}, {"member": "2", "note": "[Al with 2 Me₂amd] → [vacancy] + AlF(Me₂amd)₂. It starts from a rebuilt surface, 0.21 eV below the prepared one in r²SCAN+rVV10, in which the Al atom has 4 F and 2 O as neighbours. An O and an F have also traded sites about 5 Å from that atom, which gives 0.05 eV of that gain. With 2 Me₂amd, 1 of the surface's own O has changed site. That state's energy includes this, on which the methods can differ much. Around the vacancy, 1 of the surface's own O has changed site. That state's energy includes this, on which the methods can differ much. In r²SCAN+rVV10 the vacancy can heal by 0.8 eV. Its own record lists a doubt.", "r²SCAN+rVV10": 4.94, "HSE06-D3(BJ)": 4.59, "rev-vdW-DF2": 3.95, "RPBE": 0.25, "ωB97M-V": 5.04}, {"member": "3", "note": "[Al with 3 Me₂amd] → [vacancy] + Al(Me₂amd)₃. It starts from a rebuilt surface, 0.21 eV below the prepared one in r²SCAN+rVV10, in which the Al atom has 4 F and 2 O as neighbours. An O and an F have also traded sites about 5 Å from that atom, which gives 0.05 eV of that gain. With 3 Me₂amd, 1 of the surface's own O has changed site. That state's energy includes this, on which the methods can differ much. With 3 Me₂amd, the Al atom has moved 5.3 Å from its place in the rebuilt surface, and is already partly removed. Around the vacancy, 1 of the surface's own O has changed site. That state's energy includes this, on which the methods can differ much. By a learned potential, the surface with 3 Me₂amd on its Al atom and 3 F fewer is metastable by about 1.3 eV. In r²SCAN+rVV10 the vacancy can heal by 0.8 eV. Its own record lists a doubt.", "r²SCAN+rVV10": 4.0, "HSE06-D3(BJ)": 3.76, "rev-vdW-DF2": 3.11, "ωB97M-V": 4.07}]}, {"quantity": "the energy of the whole removal from this site, in eV", "methods_and_checks": ["A model of a step in thermal atomic layer etching. Materials and reagents are varied systematically, so this pair needn't be a known or workable etch. Each value is the energy of its equation's right side less the left, so a large positive one is a very unfavourable step. What isn't in square brackets is a gas. Each gas is the one written molecule, though some would condense or form dimers, as those of Al and Ga do strongly. Plane-wave PAW DFT, with no zero-point terms. Learned potentials proposed the structures, r²SCAN+rVV10 converged them, and any other method is a single point on those. RPBE has no dispersion term, so can put a state that dispersion binds, as it does a large adsorbed molecule, far too high. This sort missed our check against the temperatures at which chlorosilanes and TiCl₄ begin to etch fluoride powders, which tests only an order. Over 17 cases, the energy of an atom's whole removal from one flat face in r²SCAN+rVV10 put 28 of 38 like pairs (74%) in the measured order, where the mark was 75% and chance gives 50%. Those cases rest on seven slabs, and no other ligand or sort of surface was tested. With two or more ligands on the atom, one search alone can miss a far lower form. "], "members": [{"member": "1", "note": "[surface] + H(Me₂amd) → [vacancy] + AlF₂(Me₂amd) + HF. It starts from a rebuilt surface, 0.21 eV below the prepared one in r²SCAN+rVV10, in which the Al atom has 4 F and 2 O as neighbours. An O and an F have also traded sites about 5 Å from that atom, which gives 0.05 eV of that gain. Around the vacancy, 1 of the surface's own O has changed site. That state's energy includes this, on which the methods can differ much. In r²SCAN+rVV10 the vacancy can heal by 0.8 eV. Its own record lists a doubt.", "r²SCAN+rVV10": 5.15, "HSE06-D3(BJ)": 4.76, "rev-vdW-DF2": 4.23, "RPBE": 2.54, "ωB97M-V": 5.01}, {"member": "2", "note": "[surface] + 2 H(Me₂amd) → [vacancy] + AlF(Me₂amd)₂ + 2 HF. It starts from a rebuilt surface, 0.21 eV below the prepared one in r²SCAN+rVV10, in which the Al atom has 4 F and 2 O as neighbours. An O and an F have also traded sites about 5 Å from that atom, which gives 0.05 eV of that gain. Around the vacancy, 1 of the surface's own O has changed site. That state's energy includes this, on which the methods can differ much. In r²SCAN+rVV10 the vacancy can heal by 0.8 eV. Its own record lists a doubt.", "r²SCAN+rVV10": 5.77, "HSE06-D3(BJ)": 5.3, "rev-vdW-DF2": 4.84, "RPBE": 3.33, "ωB97M-V": 5.63}, {"member": "3", "note": "[surface] + 3 H(Me₂amd) → [vacancy] + Al(Me₂amd)₃ + 3 HF. It starts from a rebuilt surface, 0.21 eV below the prepared one in r²SCAN+rVV10, in which the Al atom has 4 F and 2 O as neighbours. An O and an F have also traded sites about 5 Å from that atom, which gives 0.05 eV of that gain. Around the vacancy, 1 of the surface's own O has changed site. That state's energy includes this, on which the methods can differ much. In r²SCAN+rVV10 the vacancy can heal by 0.8 eV. Its own record lists a doubt.", "r²SCAN+rVV10": 6.5, "HSE06-D3(BJ)": 5.97, "rev-vdW-DF2": 5.51, "RPBE": 4.35, "ωB97M-V": 6.35}], "agreement": {"margin": 0.03, "all methods but RPBE": {"on_each_member's_sign": {"agree": 3, "disagree": 0}, "on_each_pair's_order": {"agree": 3, "disagree": 0}}, "all methods": {"on_each_member's_sign": {"agree": 3, "disagree": 0}, "on_each_pair's_order": {"agree": 3, "disagree": 0}}, "HSE06-D3(BJ) against r²SCAN+rVV10": {"on_each_member's_sign": {"agree": 3, "disagree": 0}, "on_each_pair's_order": {"agree": 3, "disagree": 0}, "mean_difference": -0.463, "mean_absolute_difference_as_percent_of_the_mean_size": 8.0, "mean_absolute_difference_in_changes_between_members_as_percent_of_their_mean_size": 10.4}, "rev-vdW-DF2 against r²SCAN+rVV10": {"on_each_member's_sign": {"agree": 3, "disagree": 0}, "on_each_pair's_order": {"agree": 3, "disagree": 0}, "mean_difference": -0.947, "mean_absolute_difference_as_percent_of_the_mean_size": 16.3, "mean_absolute_difference_in_changes_between_members_as_percent_of_their_mean_size": 5.2}, "ωB97M-V against r²SCAN+rVV10": {"on_each_member's_sign": {"agree": 3, "disagree": 0}, "on_each_pair's_order": {"agree": 3, "disagree": 0}, "mean_difference": -0.143, "mean_absolute_difference_as_percent_of_the_mean_size": 2.5, "mean_absolute_difference_in_changes_between_members_as_percent_of_their_mean_size": 0.7}, "RPBE against r²SCAN+rVV10": {"on_each_member's_sign": {"agree": 3, "disagree": 0}, "on_each_pair's_order": {"agree": 3, "disagree": 0}, "mean_difference": -2.4, "mean_absolute_difference_as_percent_of_the_mean_size": 41.3, "mean_absolute_difference_in_changes_between_members_as_percent_of_their_mean_size": 34.1}}}]}